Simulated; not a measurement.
{"series": "On surfaces of AlF₃, a metal atom takes 1 tfac in exchange for the surface's halide", "what_changes": "the face or the site", "about": "These values are gathered from the members' own records, and the series may have further members that aren't given here. A pair of members is compared in the methods that have both. The methods disagree on it if two put it in opposite orders, each by more than any stated margin, and it's otherwise too close to tell if one is within that margin. Signs are counted likewise. A percentage is null where the mean size is within the margin. Agreement between methods doesn't show that they're right.", "quantities": [{"quantity": "the energy to take up the last ligand from its acid, in eV", "methods_and_checks": ["A model of a step in thermal atomic layer etching. Materials and reagents are varied systematically, so this pair needn't be a known or workable etch. Each value is the energy of its equation's right side less the left, so a large positive one is a very unfavourable step. What isn't in square brackets is a gas. Each gas is the one written molecule, though some would condense or form dimers, as those of Al and Ga do strongly. Plane-wave PAW DFT, with no zero-point terms. Learned potentials proposed the structures, r²SCAN+rVV10 converged them, and any other method is a single point on those. RPBE has no dispersion term, so can put a state that dispersion binds, as it does a large adsorbed molecule, far too high. This sort missed our check against the temperatures at which chlorosilanes and TiCl₄ begin to etch fluoride powders, which tests only an order. Over 17 cases, the energy of an atom's whole removal from one flat face in r²SCAN+rVV10 put 28 of 38 like pairs (74%) in the measured order, where the mark was 75% and chance gives 50%. Those cases rest on seven slabs, and no other ligand or sort of surface was tested. With two or more ligands on the atom, one search alone can miss a far lower form. "], "members": [{"member": "α-AlF₃(01-12) at its fivefold site", "note": "[surface] + Htfac → [Al with 1 tfac] + HF. tfac is trifluoroacetylacetonate.", "r²SCAN+rVV10": -1.47, "HSE06-D3(BJ)": -1.22, "rev-vdW-DF2": -1.11, "RPBE": 0.13, "ωB97M-V": -1.49}, {"member": "α-AlF₃(01-12) at its sixfold site", "note": "[surface] + Htfac → [Al with 1 tfac] + HF. tfac is trifluoroacetylacetonate.", "r²SCAN+rVV10": -1.47, "HSE06-D3(BJ)": -1.22, "rev-vdW-DF2": -1.11, "RPBE": 0.13, "ωB97M-V": -1.49}, {"member": "α-AlF₃(01-12) with one added AlF₃ unit", "note": "[surface] + Htfac → [Al with 1 tfac] + HF. tfac is trifluoroacetylacetonate.", "r²SCAN+rVV10": -0.8, "HSE06-D3(BJ)": -0.62, "rev-vdW-DF2": -0.6, "ωB97M-V": -0.85}]}, {"quantity": "the energy for the atom to leave with its ligands, in eV", "methods_and_checks": ["A model of a step in thermal atomic layer etching. Materials and reagents are varied systematically, so this pair needn't be a known or workable etch. Each value is the energy of its equation's right side less the left, so a large positive one is a very unfavourable step. What isn't in square brackets is a gas. Each gas is the one written molecule, though some would condense or form dimers, as those of Al and Ga do strongly. Plane-wave PAW DFT, with no zero-point terms. Learned potentials proposed the structures, r²SCAN+rVV10 converged them, and any other method is a single point on those. RPBE has no dispersion term, so can put a state that dispersion binds, as it does a large adsorbed molecule, far too high. This sort missed our check against the temperatures at which chlorosilanes and TiCl₄ begin to etch fluoride powders, which tests only an order. Over 17 cases, the energy of an atom's whole removal from one flat face in r²SCAN+rVV10 put 28 of 38 like pairs (74%) in the measured order, where the mark was 75% and chance gives 50%. Those cases rest on seven slabs, and no other ligand or sort of surface was tested. With two or more ligands on the atom, one search alone can miss a far lower form. "], "members": [{"member": "α-AlF₃(01-12) at its fivefold site", "note": "[Al with 1 tfac] → [vacancy] + AlF₂(tfac). In r²SCAN+rVV10 the vacancy can heal by 0.7 eV.", "r²SCAN+rVV10": 6.13, "HSE06-D3(BJ)": 5.41, "rev-vdW-DF2": 4.98, "RPBE": 2.37, "ωB97M-V": 5.89}, {"member": "α-AlF₃(01-12) at its sixfold site", "note": "[Al with 1 tfac] → [vacancy] + AlF₂(tfac). In r²SCAN+rVV10 the vacancy can heal by 0.8 eV.", "r²SCAN+rVV10": 6.19, "HSE06-D3(BJ)": 5.48, "rev-vdW-DF2": 5.04, "RPBE": 2.46, "ωB97M-V": 5.95}, {"member": "α-AlF₃(01-12) with one added AlF₃ unit", "note": "[Al with 1 tfac] → [vacancy] + AlF₂(tfac).", "r²SCAN+rVV10": 3.28, "HSE06-D3(BJ)": 2.78, "rev-vdW-DF2": 2.57, "RPBE": 0.7, "ωB97M-V": 3.12}], "agreement": {"margin": 0.03, "all methods but RPBE": {"on_each_member's_sign": {"agree": 3, "disagree": 0}, "on_each_pair's_order": {"agree": 3, "disagree": 0}}, "all methods": {"on_each_member's_sign": {"agree": 3, "disagree": 0}, "on_each_pair's_order": {"agree": 3, "disagree": 0}}, "HSE06-D3(BJ) against r²SCAN+rVV10": {"on_each_member's_sign": {"agree": 3, "disagree": 0}, "on_each_pair's_order": {"agree": 3, "disagree": 0}, "mean_difference": -0.643, "mean_absolute_difference_as_percent_of_the_mean_size": 12.4, "mean_absolute_difference_in_changes_between_members_as_percent_of_their_mean_size": 7.6}, "rev-vdW-DF2 against r²SCAN+rVV10": {"on_each_member's_sign": {"agree": 3, "disagree": 0}, "on_each_pair's_order": {"agree": 3, "disagree": 0}, "mean_difference": -1.0, "mean_absolute_difference_as_percent_of_the_mean_size": 19.3, "mean_absolute_difference_in_changes_between_members_as_percent_of_their_mean_size": 15.1}, "ωB97M-V against r²SCAN+rVV10": {"on_each_member's_sign": {"agree": 3, "disagree": 0}, "on_each_pair's_order": {"agree": 3, "disagree": 0}, "mean_difference": -0.213, "mean_absolute_difference_as_percent_of_the_mean_size": 4.1, "mean_absolute_difference_in_changes_between_members_as_percent_of_their_mean_size": 2.7}, "RPBE against r²SCAN+rVV10": {"on_each_member's_sign": {"agree": 3, "disagree": 0}, "on_each_pair's_order": {"agree": 3, "disagree": 0}, "mean_difference": -3.36, "mean_absolute_difference_as_percent_of_the_mean_size": 64.6, "mean_absolute_difference_in_changes_between_members_as_percent_of_their_mean_size": 40.5}}}, {"quantity": "the energy of the whole removal from this site, in eV", "methods_and_checks": ["A model of a step in thermal atomic layer etching. Materials and reagents are varied systematically, so this pair needn't be a known or workable etch. Each value is the energy of its equation's right side less the left, so a large positive one is a very unfavourable step. What isn't in square brackets is a gas. Each gas is the one written molecule, though some would condense or form dimers, as those of Al and Ga do strongly. Plane-wave PAW DFT, with no zero-point terms. Learned potentials proposed the structures, r²SCAN+rVV10 converged them, and any other method is a single point on those. RPBE has no dispersion term, so can put a state that dispersion binds, as it does a large adsorbed molecule, far too high. This sort missed our check against the temperatures at which chlorosilanes and TiCl₄ begin to etch fluoride powders, which tests only an order. Over 17 cases, the energy of an atom's whole removal from one flat face in r²SCAN+rVV10 put 28 of 38 like pairs (74%) in the measured order, where the mark was 75% and chance gives 50%. Those cases rest on seven slabs, and no other ligand or sort of surface was tested. With two or more ligands on the atom, one search alone can miss a far lower form. "], "members": [{"member": "α-AlF₃(01-12) at its fivefold site", "note": "[surface] + Htfac → [vacancy] + AlF₂(tfac) + HF. In r²SCAN+rVV10 the vacancy can heal by 0.7 eV.", "r²SCAN+rVV10": 4.66, "HSE06-D3(BJ)": 4.2, "rev-vdW-DF2": 3.87, "RPBE": 2.5, "ωB97M-V": 4.41}, {"member": "α-AlF₃(01-12) at its sixfold site", "note": "[surface] + Htfac → [vacancy] + AlF₂(tfac) + HF. In r²SCAN+rVV10 the vacancy can heal by 0.8 eV.", "r²SCAN+rVV10": 4.72, "HSE06-D3(BJ)": 4.27, "rev-vdW-DF2": 3.93, "RPBE": 2.59, "ωB97M-V": 4.47}, {"member": "α-AlF₃(01-12) with one added AlF₃ unit", "note": "[surface] + Htfac → [vacancy] + AlF₂(tfac) + HF.", "r²SCAN+rVV10": 2.47, "HSE06-D3(BJ)": 2.16, "rev-vdW-DF2": 1.97, "RPBE": 1.08, "ωB97M-V": 2.26}], "agreement": {"margin": 0.03, "all methods but RPBE": {"on_each_member's_sign": {"agree": 3, "disagree": 0}, "on_each_pair's_order": {"agree": 3, "disagree": 0}}, "all methods": {"on_each_member's_sign": {"agree": 3, "disagree": 0}, "on_each_pair's_order": {"agree": 3, "disagree": 0}}, "HSE06-D3(BJ) against r²SCAN+rVV10": {"on_each_member's_sign": {"agree": 3, "disagree": 0}, "on_each_pair's_order": {"agree": 3, "disagree": 0}, "mean_difference": -0.407, "mean_absolute_difference_as_percent_of_the_mean_size": 10.3, "mean_absolute_difference_in_changes_between_members_as_percent_of_their_mean_size": 6.7}, "rev-vdW-DF2 against r²SCAN+rVV10": {"on_each_member's_sign": {"agree": 3, "disagree": 0}, "on_each_pair's_order": {"agree": 3, "disagree": 0}, "mean_difference": -0.693, "mean_absolute_difference_as_percent_of_the_mean_size": 17.6, "mean_absolute_difference_in_changes_between_members_as_percent_of_their_mean_size": 12.9}, "ωB97M-V against r²SCAN+rVV10": {"on_each_member's_sign": {"agree": 3, "disagree": 0}, "on_each_pair's_order": {"agree": 3, "disagree": 0}, "mean_difference": -0.237, "mean_absolute_difference_as_percent_of_the_mean_size": 6.0, "mean_absolute_difference_in_changes_between_members_as_percent_of_their_mean_size": 1.8}, "RPBE against r²SCAN+rVV10": {"on_each_member's_sign": {"agree": 3, "disagree": 0}, "on_each_pair's_order": {"agree": 3, "disagree": 0}, "mean_difference": -1.89, "mean_absolute_difference_as_percent_of_the_mean_size": 47.9, "mean_absolute_difference_in_changes_between_members_as_percent_of_their_mean_size": 34.2}}}]}